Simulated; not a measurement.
{"title": "Selective deposition: binding and first reactions of AlEt₃ [triethylaluminium] on methylated amorphous SiO₂ (a model of SiOCH), with 2.8 Si–CH₃ and 1.4 OH per nm²", "notation": "A star marks what is bound to the surface. Et is ethyl.", "series": [{"series": "Selective deposition: AlEt₃ [triethylaluminium] on each surface", "what_changes": "the surface"}, {"series": "Selective deposition: each precursor on methylated amorphous SiO₂ (a model of SiOCH), with 2.8 Si–CH₃ and 1.4 OH per nm²", "what_changes": "the precursor"}], "method": {"slab": "The slab was cut from a glass that the learned potential PET-MAD-S 1.6 quenched from the melt, and that r²SCAN+rVV10 relaxed to zero stress. Its lower part is held, and the cut bonds there are capped with H or OH. That potential chose which silanols to condense, and CH₃ then took the place of four of the six OH that were left. One OH lies in the open, and the other is sheltered, on a Si that also bears a CH₃. r²SCAN+rVV10 relaxed that, and found none of a learned potential's annealed forms lower. For this record DFT relaxed all but the 34 held atoms of the slab's 109 (Si₂₉C₄H₂₀O₅₆), in a periodic cell of 12.05 by 12.04 Å at 91° (1.45 nm²) that is 32.5 Å high.", "dft": "Plane-wave PAW DFT, with a cutoff of 540 eV (around which the plane waves fade out), the Γ point alone, Gaussian smearing of 0.01 eV and a dipole correction. Each gas is one molecule in a box, at the same cutoff. Structures were converged on r²SCAN+rVV10's own forces, to 0.03 eV/Å unless a doubt says otherwise, by our optimiser, in which a learned potential only chooses the next point. Each energy is then a single point with a search for lower electronic states, magnetic ones included. The values in HSE06-D3(BJ), optB88-vdW, rev-vdW-DF2 and ωB97M-V are such single points on r²SCAN+rVV10's structures, and not those methods' own minima or saddles.", "search_for_poses": "Poses of the whole molecule were proposed by the learned potential PET-MAD-S 1.6.0 and another learned potential, from 240 starts and by brief heating. DFT relaxed 6 of the lowest. The bound state is the lowest that stayed whole, of those and of the reactions' own starts, and a lower one may exist.", "search_for_reactions": "The sorts of reaction were chosen by rule, from the molecule's groups and the face's sites. Each was searched with the potential PET-MAD (PET-MAD-S 1.6, learned from r²SCAN without spin), with D3(BJ) added, from many docked starts at a few sites of each kind and from the lowest poses, by climbing from half-made bonds and by driving them. A second search with a learned potential proposed further paths. DFT followed the likeliest paths of the likeliest sorts, going by their tops and by how firmly their products are held. A product is its own path's, and a lower one may lie at another site. A saddle has a negative curvature in DFT, and was followed down on both sides. No barrier was searched for between the gas, the bound state and a path's own start. A lower path, or another reaction altogether, may exist.", "warnings": "The optimiser's points go through the program's interface for dynamics, which can warn of a trajectory's energy whenever the search jumps to an unrelated structure. A real change of electronic state at a given structure shows against its single point, and is then listed as a doubt.", "states": "All of these are r²SCAN+rVV10's, unless a key names another method. An atom's number is its place in the cell, and a bonded neighbour is any atom within about 1.3 times the sum of the covalent radii, which at a saddle can be a mere contact. Energies count from the surface before the step, with any arriving gas far away. An imaginary wavenumber is from DFT's curvature along a direction that the optimiser's model gave, so its size is a lower limit. A slab's gap and edges are those of the whole thin slab at its k-points, surface states and underside included, so they aren't the material's own. Where a molecule has no bound empty level, its LUMO is a state of its box. The dipole is the whole cell's, and is positive where its positive end is on top. Lists of vibrations hold the other atoms still, and so can give a smaller imaginary one. Positions are those of the molecule and the atoms that hold it, with the vacuum along +z."}, "known_errors": ["This method's transition states missed our check against measurements: r²SCAN+rVV10 put 18 of 19, mostly of small molecules on silicon and metals, lower against the gas than experiments do, and was off by 0.38 eV on average (76% of their mean size, or 3.7 decades in a rate at 250 °C), and rev-vdW-DF2 by 0.30 eV (59%). A second check judged r²SCAN+rVV10's mean errors by pass marks that we fixed beforehand. Its measurements are mostly of small molecules, and its desorptions mostly of weakly bound ones, near 200 K. The 55 free-energy barriers to desorption from metals were 22% off, mostly too high, which passes, but is no better than guessing one value for all (rev-vdW-DF2 was 30% off, mostly too low, and misses). Without Au and Ag r²SCAN+rVV10's error is 32%, which would miss. The 31 on bare oxides and graphite were 18% off, which passes (rev-vdW-DF2 was 29% off, and misses). The 20 prefactors of desorption were 1.5 decades off, mostly too high, which only just passes, but is no better than guessing one value for all. The 16 free-energy barriers to a first reaction on metals were 26% off, mostly too low, which misses (rev-vdW-DF2 was 26% off, mostly too low, and misses). The 14 free-energy barriers to a layer's decomposition on metals were 51% off, mostly too high, which misses, and is no better than guessing one value for all (rev-vdW-DF2 was 50% off, and misses). The worst was four times too high, in a perfect layer that left its fragments no free site, and 3 more layers gave no value. The 10 chances that a precursor reacts at a collision were 4.2 decades off, too high in 8, which misses, and is no better than guessing one value for all (rev-vdW-DF2 was 4.0 decades off, too high in 8, and misses). About half of those references are our estimates from the dose that saturates a face, whereas the calculation is for its best site. The 12 chances that H₂ or CH₄ reacts at a collision with a metal were 1.6 decades off, too high in 12, which passes (rev-vdW-DF2 was 1.0 decades off, too high in 10, and passes). The 43 full layers' densities were 27% off, which misses. On metals the outcome was right for 42 of 43 molecules that react on heating, and 18 of 27 that leave whole, which misses. Another 5 of its slowest cases hadn't ended. No rate was checked for a precursor of Mo, Ru or Hf, on a native oxide, or for any precursor on a layer.", "In r²SCAN+rVV10, 39 bound states moved by 0.02 eV on average (1% of the binding), and by 0.2 eV at most. The tops of 34 fastest reactions moved by 0.11 eV (11% of the barrier): four were lower by 0.1 to 0.5 eV, and three were higher, the worst by 0.8 and 1.2 eV. Once a slower reaction's top fell by 0.5 eV, which made it the fastest. Both searches share their potentials and their rules for sites, so they can miss the same path.", "Outside the rates, energies are electronic ones, extrapolated to no smearing, with no zero-point, thermal or entropy terms and no spin–orbit coupling. They hold for this slab and coverage, and the slab's size wasn't varied for this case.", "The face is one ideal slab, without steps, defects or impurities other than any that its description names, and it carries one such molecule in each cell.", "These are calculated steps on ideal slabs, and no forecast of whether or where a film grows, even where the methods agree. A rule that we built on such steps called 22 of 50 published cases of selective deposition rightly (44%), where always saying “no selectivity” gets 25.", "The SiOCH slab may not be in its lowest form. "], "doubts": ["This is one patch of 1.5 nm² of one glass, whose sites differ from each other and from other patches'. It has strained small rings, and hollows about 5 Å deep. Its methyls are all on top, where a real low-k film also has them inside, and often pores."], "binding": {"value": {"quantity": "adsorption energy, which is negative where it binds. With its sign turned it's the barrier to desorption, if none lies in the way of adsorption", "eV": {"r²SCAN+rVV10": -1.1, "HSE06-D3(BJ)": -1.16, "optB88-vdW": -1.21, "rev-vdW-DF2": -0.96, "ωB97M-V": -1.13}, "agreement": "The slab's 5 methods with dispersion agree on the sign, and span 0.25 eV, or 23% of r²SCAN+rVV10's value."}, "relaxed_poses_above_the_lowest_in_r²SCAN+rVV10_eV": "0.00, 0.00, 0.00, 0.00, 0.47, 0.49. These are the relaxations' own energies, before any search for a lower magnetic state.", "held_by": "1 bond between its Al and the face's O", "shortest_distances_Å": {"its Al to the face's O": 2.02}, "states": {"the surface alone": {"bonded_neighbours_Å": {"O106": "H107 0.96, Si71 1.62", "H107": "O106 0.96"}, "bader_charges_e": {"O106": -1.43, "H107": 0.61}, "gap_eV": {"r²SCAN+rVV10": 6.29, "HSE06-D3(BJ)": 7.33}, "band_edges_from_the_vacuum_eV": {"r²SCAN+rVV10": {"highest_filled": -7.73, "lowest_empty": -1.43}, "HSE06-D3(BJ)": {"highest_filled": -8.57, "lowest_empty": -1.24}}, "dipole_e_Å": -0.13}, "the free molecule": {"bonded_neighbours_Å": {"Al110": "C112 1.96, C119 1.96, C126 1.96"}, "bader_charges_e": {"Al110": 2.32}, "homo_lumo_gap_eV": {"r²SCAN+rVV10": 5.07, "HSE06-D3(BJ)": 5.74}}, "the bound molecule": {"bonded_neighbours_Å": {"O106": "H107 0.97, Si71 1.66, Al110 2.02", "H107": "O106 0.97", "Al110": "C112 1.98, C119 1.98, C126 2.00, O106 2.02"}, "bader_charges_e": {"O106": -1.51, "H107": 0.63, "Al110": 2.39, "sum over the atoms from the gas": 0.03}, "gap_eV": {"r²SCAN+rVV10": 3.54, "HSE06-D3(BJ)": 4.37}, "dipole_e_Å": -0.62}}, "vibrations": {"method": "r²SCAN+rVV10, harmonic, with imaginary wavenumbers written as negative", "moving_atoms": "C6H16AlO", "zero_point_energy_less_the_reactants_eV": 0.07, "wavenumbers_per_cm": [3603, 3069, 3064, 3043, 3043, 3041, 3032, 3009, 3002, 2999, 2991, 2986, 2985, 2972, 2967, 2921, 1526, 1503, 1499, 1489, 1487, 1485, 1444, 1441, 1436, 1397, 1396, 1379, 1258, 1255, 1249, 1209, 1208, 1205, 1077, 1009, 1000, 986, 955, 953, 944, 919, 912, 909, 723, 645, 639, 616, 586, 558, 496, 435, 402, 320, 310, 277, 258, 248, 220, 210, 165, 136, 132, 120, 109, 99, 84, 71, 47, 44, 32, 19]}, "positions_Å": "Si71 10.29 0.70 14.45; O106 11.23 0.89 15.79; H107 12.20 0.86 15.65; Al110 11.05 0.61 17.78; C111 10.18 -2.19 17.29; C112 9.71 -0.84 17.85; H113 9.41 -2.97 17.32; H114 10.49 -2.11 16.24; H115 11.05 -2.57 17.83; H116 9.40 -0.98 18.90; H117 8.80 -0.51 17.34; C118 11.59 3.19 19.16; C119 10.50 2.42 18.41; H120 12.50 3.31 18.55; H121 11.28 4.20 19.45; H122 11.90 2.68 20.07; H123 9.61 2.34 19.04; H124 10.17 3.00 17.54; C125 13.93 0.64 16.92; C126 12.98 0.14 18.01; H127 13.76 0.13 15.95; H128 13.85 1.72 16.75; H129 14.99 0.43 17.13; H130 13.32 0.55 18.97; H131 13.10 -0.95 18.11"}, "reactions": [{"sort": "exchange of its Et with the face's O–H", "equation": "O–H* + AlEt₃ → O–AlEt₂* + C₂H₆", "reacting_bonds": {"where_the_path's_search_began": "at an OH bonded to one Si, with that group's own hydrogen", "bonds_to_form": ["H107–C119", "Al110–O106"], "bonds_to_break": ["O106–H107", "Al110–C119"]}, "outcome": "One saddle was found on the path. The product has a lower form, which a learned potential found and DFT relaxed, and the way to it wasn't calculated.", "clusters": "A value “on a cluster” is the slab's in ωB97M-V, plus the named method's less ωB97M-V's on C6H19AlOSi, which is cut from each structure around the reacting atoms, with H on its 3 cut bonds. A gas is its own cluster. Those runs are the DFT code's, all-electron and scalar-relativistic, with the functionals in x2c-TZVPPall with added diffuse functions, and with no counterpoise correction. CCSD(T) is on restricted Hartree–Fock orbitals, with a frozen core and frozen natural orbitals, in x2c-TZVPPall, and MP2 adds the step to x2c-QZVPPall with diffuse functions, without extrapolating. Whatever the cluster leaves out, such as most of a molecule's binding by dispersion, stays the hybrid's. As a test of the cut, the change from r²SCAN+rVV10 to ωB97M-V in the barrier differs by 0.01 eV between cluster and slab, or 2% of that value.", "values": [{"quantity": "barrier, from the bound molecule to the highest saddle", "eV": {"r²SCAN+rVV10": 0.31, "HSE06-D3(BJ)": 0.33, "optB88-vdW": 0.29, "rev-vdW-DF2": 0.27, "ωB97M-V": 0.44}, "agreement": "The slab's 5 methods with dispersion span 0.17 eV, or 55% of r²SCAN+rVV10's value."}, {"quantity": "energy of the highest saddle, from the reactants apart", "eV": {"r²SCAN+rVV10": -0.79, "CCSD(T) on a cluster": -0.69, "HSE06-D3(BJ)": -0.83, "optB88-vdW": -0.91, "rev-vdW-DF2": -0.69, "ωB97M-V": -0.69}, "agreement": "The slab's 5 methods with dispersion agree on the sign, and span 0.22 eV, or 28% of r²SCAN+rVV10's value."}, {"quantity": "reaction energy with all the products on the surface, from the reactants apart", "eV": {"r²SCAN+rVV10": -2.61, "CCSD(T) on a cluster": -2.67, "HSE06-D3(BJ)": -2.62, "optB88-vdW": -2.76, "rev-vdW-DF2": -2.44, "ωB97M-V": -2.64}, "agreement": "The slab's 5 methods with dispersion agree on the sign, and span 0.32 eV, or 12% of r²SCAN+rVV10's value."}, {"quantity": "reaction energy with the by-product in the gas, from the reactants apart", "eV": {"r²SCAN+rVV10": -2.14, "CCSD(T) on a cluster": -2.21, "HSE06-D3(BJ)": -2.14, "optB88-vdW": -2.21, "rev-vdW-DF2": -2.04, "ωB97M-V": -2.15}, "agreement": "The slab's 5 methods with dispersion agree on the sign, and span 0.17 eV, or 8% of r²SCAN+rVV10's value."}, {"quantity": "the same, with the product in its settled form", "eV": {"r²SCAN+rVV10": -2.35, "HSE06-D3(BJ)": -2.38, "optB88-vdW": -2.47, "rev-vdW-DF2": -2.25, "ωB97M-V": -2.37}, "agreement": "The slab's 5 methods with dispersion agree on the sign, and span 0.22 eV, or 9% of r²SCAN+rVV10's value."}, {"quantity": "desorption energy of the by-product, which includes the surface's relaxation afterwards, with no barrier searched for", "eV": {"r²SCAN+rVV10": 0.47, "CCSD(T) on a cluster": 0.46, "HSE06-D3(BJ)": 0.48, "optB88-vdW": 0.54, "rev-vdW-DF2": 0.4, "ωB97M-V": 0.49}, "agreement": "The slab's 5 methods with dispersion agree on the sign, and span 0.14 eV, or 30% of r²SCAN+rVV10's value."}], "states": [{"state": "the path's start", "is": "a minimum", "energy_eV": -1.11, "lengths_Å": {"H107–C119": 2.68, "Al110–O106": 2.03, "O106–H107": 0.97, "Al110–C119": 1.99}, "bonded_neighbours_Å": {"O106": "H107 0.97, Si71 1.66, Al110 2.03", "H107": "O106 0.97", "Al110": "C126 1.98, C112 1.98, C119 1.99, O106 2.03", "C119": "H123 1.10, H124 1.10, C118 1.54, Al110 1.99"}, "bader_charges_e": {"O106": -1.5, "H107": 0.62, "Al110": 2.39, "C119": -0.64, "sum over the atoms from the gas": 0.03}, "gap_eV": {"r²SCAN+rVV10": 3.55, "HSE06-D3(BJ)": 4.38}, "dipole_e_Å": -0.61}, {"state": "the saddle", "is": "a saddle", "energy_eV": -0.79, "lengths_Å": {"H107–C119": 1.6, "Al110–O106": 1.94, "O106–H107": 1.1, "Al110–C119": 2.08}, "angles_deg": {"O106–H107–C119": 152, "Al110–C119–H107": 58, "H107–O106–Al110": 68, "C119–Al110–O106": 82}, "imaginary_wavenumber_per_cm": 761, "bonded_neighbours_Å": {"O106": "H107 1.10, Si71 1.63, Al110 1.94", "H107": "O106 1.10, Al110 1.83", "Al110": "H107 1.83, O106 1.94, C126 1.96, C112 1.96, C119 2.08", "C119": "H123 1.10, H124 1.10, C118 1.54, Al110 2.08"}, "bader_charges_e": {"O106": -1.56, "H107": 0.54, "Al110": 2.4, "C119": -0.65}, "gap_eV": {"r²SCAN+rVV10": 4.17, "HSE06-D3(BJ)": 5.0}, "dipole_e_Å": -0.3}, {"state": "the path's end", "is": "a minimum", "energy_eV": -2.61, "lengths_Å": {"H107–C119": 1.09, "Al110–O106": 1.71, "O106–H107": 2.71, "Al110–C119": 2.87}, "bonded_neighbours_Å": {"O106": "Si71 1.59, Al110 1.71", "H107": "C119 1.09", "Al110": "O106 1.71, C112 1.95, C126 1.95", "C119": "H123 1.09, H107 1.09, H124 1.10, C118 1.52"}, "bader_charges_e": {"O106": -1.69, "H107": -0.01, "Al110": 2.41, "C119": 0.01}, "gap_eV": {"r²SCAN+rVV10": 4.62, "HSE06-D3(BJ)": 5.45}, "dipole_e_Å": 0.0}, {"state": "the surface after the step", "is": "a minimum", "lengths_Å": {"Al110–O106": 1.71}, "bonded_neighbours_Å": {"O106": "Si71 1.59, Al110 1.71", "Al110": "O106 1.71, C112 1.95, C126 1.95"}, "bader_charges_e": {"O106": -1.7, "Al110": 2.39}, "gap_eV": {"r²SCAN+rVV10": 4.81, "HSE06-D3(BJ)": 5.59}, "band_edges_from_the_vacuum_eV": {"r²SCAN+rVV10": {"highest_filled": -5.97, "lowest_empty": -1.17}, "HSE06-D3(BJ)": {"highest_filled": -6.58, "lowest_empty": -0.99}}, "dipole_e_Å": 0.09}, {"state": "the leaving gas", "is": "a molecule of C₂H₆", "lengths_Å": {"H107–C119": 1.09}, "bonded_neighbours_Å": {"H107": "C119 1.09", "C119": "H123 1.09, H124 1.09, H107 1.09, C118 1.52"}, "bader_charges_e": {"H107": -0.02, "C119": 0.06}, "homo_lumo_gap_eV": {"r²SCAN+rVV10": 8.37, "HSE06-D3(BJ)": 8.77}}, {"state": "the settled product", "bonded_neighbours_Å": {"O106": "Si71 1.59, Al110 1.71", "Al110": "O106 1.71, C112 1.95, C126 1.95"}, "bader_charges_e": {"O106": -1.7, "Al110": 2.39}, "gap_eV": {"r²SCAN+rVV10": 4.7, "HSE06-D3(BJ)": 5.52}, "dipole_e_Å": -0.06}], "vibrations_at_its_top": {"method": "r²SCAN+rVV10, harmonic, with imaginary wavenumbers written as negative", "moving_atoms": "C6H16AlO", "zero_point_energy_less_the_reactants_eV": -0.03, "wavenumbers_per_cm": [3079, 3074, 3068, 3061, 3052, 3046, 3028, 3027, 3014, 3001, 2993, 2991, 2987, 2964, 2933, 2074, 1505, 1503, 1501, 1491, 1487, 1487, 1438, 1435, 1429, 1407, 1398, 1396, 1257, 1253, 1248, 1229, 1217, 1211, 1058, 1015, 1002, 997, 983, 955, 949, 931, 917, 895, 841, 706, 666, 634, 585, 553, 489, 413, 375, 295, 268, 263, 233, 221, 197, 168, 138, 133, 103, 103, 87, 76, 58, 57, 50, 37, -16, -734]}, "positions_Å": {"the saddle": "Si71 10.29 0.73 14.49; O106 11.19 0.93 15.83; H107 12.14 0.42 16.06; Al110 11.42 0.60 17.73; C111 10.39 -2.15 17.46; C112 10.15 -0.82 18.20; H113 9.63 -2.90 17.68; H114 10.39 -2.02 16.37; H115 11.36 -2.58 17.71; H116 10.15 -1.00 19.28; H117 9.14 -0.46 17.97; C118 14.39 0.87 16.69; C119 13.26 -0.10 17.08; H120 14.39 1.75 17.33; H121 15.38 0.41 16.75; H122 14.27 1.22 15.66; H123 13.34 -1.03 16.50; H124 13.45 -0.46 18.11; C125 10.17 3.08 18.60; C126 11.51 2.32 18.67; H127 9.89 3.29 17.56; H128 9.35 2.51 19.04; H129 10.20 4.05 19.12; H130 11.79 2.17 19.71; H131 12.30 2.94 18.24", "the surface after the step": "Si71 10.31 0.73 14.53; O106 11.16 0.90 15.86; Al110 11.42 0.83 17.55; C111 11.47 -2.11 17.46; C112 11.25 -0.92 18.40; H113 11.31 -3.07 17.95; H114 10.80 -2.08 16.59; H115 12.49 -2.12 17.06; H116 11.94 -0.97 19.25; H117 10.25 -0.97 18.85; C125 10.39 3.29 18.64; C126 11.70 2.51 18.50; H127 9.96 3.54 17.67; H128 9.63 2.73 19.20; H129 10.53 4.24 19.18; H130 12.13 2.31 19.49; H131 12.44 3.13 17.97"}}], "rates": {"about": "Rates are by transition-state theory, from each named method's energies on r²SCAN+rVV10's structures, with a value for each temperature. The spread is the range of the methods' logarithms. rev-vdW-DF2 and optB88-vdW are close kin, so their agreement shows little. Gases are ideal, with their translation, rigid rotation, symmetry number and spin. Calculated vibrations are r²SCAN+rVV10's harmonic ones, of the whole molecule and of the surface's light atoms that it engages. A small imaginary one counts as real, and any under 50 cm⁻¹ is raised to that. Every site is taken to cover 0.2 nm², to match the calculated one, to ignore its neighbours and to trap each molecule that strikes it while it's empty. Desorption follows from that by detailed balance. “At once” marks a constant over kT/h, about 10¹³ s⁻¹, where this theory fails and no spread is given. A reaction's rate is how fast an unreacted site is converted for good, if that were its only reaction. A product can fall back until its by-product leaves, or until a further step uses it up, which is assumed to take a second. Only the time that a site spends unreacted is counted, so a rate can exceed that step's. The rate includes the wait for a molecule, so it can't exceed the collisions, and methods that all reach that limit may still differ on the barrier. Tunnelling, other conformers and a weakly bound molecule's free gliding are left out, so the spread isn't the whole error. These are single steps on an ideal face, and not rates of growth.", "celsius": [150, 250, 350, 450], "gas_pressure_Pa": 10, "log10_collisions_with_a_site_per_second": [4.4, 4.3, 4.3, 4.3], "the_whole_molecule": {"vibrations": "calculated", "entropy_of_adsorption_J_per_mol_K_at_250_C_and_1_bar": -212, "desorption": {"log10_prefactor_per_second_at_250_C": 19.2, "arrhenius_activation_energy_eV_at_250_C": {"r²SCAN+rVV10": 1.0, "rev-vdW-DF2": 0.86, "optB88-vdW": 1.1, "HSE06-D3(BJ)": 1.05, "ωB97M-V": 1.02}, "log10_rate_constant_per_second": {"r²SCAN+rVV10": [7.3, 9.6, 11.1, 12.2], "rev-vdW-DF2": [9.0, 11.0, 12.3, "at once"], "optB88-vdW": [6.1, 8.6, 10.3, 11.5], "HSE06-D3(BJ)": [6.6, 9.1, 10.7, 11.8], "ωB97M-V": [7.0, 9.4, 10.9, 12.0], "spread": [2.9, 2.4, 2.0, null]}}, "log10_share_of_sites_taken_if_it_did_not_react": {"r²SCAN+rVV10": [-2.9, -5.3, -6.8, -7.9], "rev-vdW-DF2": [-4.6, -6.6, -8.0, -8.9], "optB88-vdW": [-1.7, -4.3, -6.0, -7.2], "HSE06-D3(BJ)": [-2.3, -4.7, -6.4, -7.6], "ωB97M-V": [-2.6, -5.0, -6.6, -7.8], "spread": [2.9, 2.3, 2.0, 1.7]}}, "reactions": [{"equation": "O–H* + AlEt₃ → O–AlEt₂* + C₂H₆", "vibrations": "calculated", "over_its_transition_state_from_the_bound_molecule": {"log10_prefactor_per_second_at_250_C": 13.2, "arrhenius_activation_energy_eV_at_250_C": {"r²SCAN+rVV10": 0.23, "rev-vdW-DF2": 0.2, "optB88-vdW": 0.22, "HSE06-D3(BJ)": 0.25, "ωB97M-V": 0.36}, "log10_rate_constant_per_second": {"r²SCAN+rVV10": [10.4, 11.0, 11.3, 11.6], "rev-vdW-DF2": [10.8, 11.3, 11.6, 11.8], "optB88-vdW": [10.6, 11.1, 11.5, 11.7], "HSE06-D3(BJ)": [10.2, 10.8, 11.2, 11.4], "ωB97M-V": [8.9, 9.7, 10.3, 10.7], "spread": [1.9, 1.6, 1.3, 1.1]}}, "log10_reverse_rate_constant_per_second": {"r²SCAN+rVV10": [-8.2, -4.3, -1.7, 0.2], "rev-vdW-DF2": [-7.4, -3.7, -1.2, 0.7], "optB88-vdW": [-8.5, -4.6, -1.9, 0.0], "HSE06-D3(BJ)": [-7.9, -4.1, -1.5, 0.4], "ωB97M-V": [-9.8, -5.6, -2.8, -0.8], "spread": [2.4, 1.9, 1.6, 1.5]}, "desorption_of_its_by_product": {"log10_prefactor_per_second_at_250_C": 14.9, "arrhenius_activation_energy_eV_at_250_C": {"r²SCAN+rVV10": 0.37, "rev-vdW-DF2": 0.3, "optB88-vdW": 0.44, "HSE06-D3(BJ)": 0.38, "ωB97M-V": 0.39}, "log10_rate_constant_per_second": {"r²SCAN+rVV10": [10.5, 11.4, 11.9, 12.3], "rev-vdW-DF2": [11.3, 12.0, 12.5, 12.8], "optB88-vdW": [9.6, 10.7, 11.3, 11.8], "HSE06-D3(BJ)": [10.3, 11.2, 11.8, 12.2], "ωB97M-V": [10.2, 11.1, 11.7, 12.1], "spread": [1.7, 1.3, 1.2, 1.0]}}, "log10_chance_that_a_colliding_molecule_reacts_before_it_leaves": {"r²SCAN+rVV10": [0.0, 0.0, -0.2, -0.7], "rev-vdW-DF2": [0.0, -0.2, -0.7, -1.4], "optB88-vdW": [0.0, 0.0, 0.0, -0.2], "HSE06-D3(BJ)": [0.0, 0.0, -0.1, -0.5], "ωB97M-V": [0.0, -0.2, -0.7, -1.4], "spread": [0.0, 0.2, 0.7, 1.2]}, "log10_rate_per_site_per_second": {"r²SCAN+rVV10": [4.4, 4.3, 4.1, 3.6], "rev-vdW-DF2": [4.4, 4.2, 3.6, 2.9], "optB88-vdW": [4.4, 4.3, 4.3, 4.1], "HSE06-D3(BJ)": [4.4, 4.3, 4.2, 3.7], "ωB97M-V": [4.4, 4.2, 3.6, 2.9], "spread": [0.0, 0.1, 0.7, 1.2]}}]}, "run_times": ["placing of the adsorbate's starts, by geometry alone: 5 s on 4 vCPUs (AMD EPYC).", "relaxations with a learned potential, and not DFT, 2 runs (131 atoms): 2 to 45 s each on one shared H100.", "anneals by molecular dynamics, and relaxations with a learned potential, and not DFT, 2 runs (123 to 131 atoms): 21 to 75 s each on one shared H100.", "search for poses with the learned potential PET-MAD-S 1.6.0 and D3 (131 atoms): 1,117 s on 16 vCPUs (Intel Xeon).", "r²SCAN+rVV10 relaxation, with the learned potential PET-MAD choosing the steps, 11 runs (109 to 131 atoms): 42 to 193 s each on 16 vCPUs (AMD EPYC, Intel Xeon).", "r²SCAN+rVV10 single point, with a search for lower electronic states, 9 runs (109 to 131 atoms): 48 to 238 s each on 16 vCPUs (AMD EPYC, Intel Xeon).", "r²SCAN+rVV10 relaxation of a molecule in the DFT code, with the learned potential PET-MAD choosing the steps, 2 runs (8 to 22 atoms): 16 to 129 s each on 8 vCPUs (AMD EPYC, Intel Xeon).", "r²SCAN+rVV10 single point of a molecule in the DFT code, with a search for lower electronic states, 2 runs (8 to 22 atoms): 16 to 89 s each on 8 vCPUs (AMD EPYC, Intel Xeon).", "search for the step's paths with the learned potential PET-MAD and D3(BJ) (131 atoms): 1,930 s on 16 vCPUs (Intel Xeon).", "first guesses at the step's saddles with the learned potential PET-MAD and D3(BJ) (131 atoms): 499 s on 16 vCPUs (AMD EPYC).", "searches for saddles and their ends with a learned potential, and not DFT, 3 runs (131 atoms): 39 to 125 s each on one shared H100.", "turning groups about their bonds, with no energies: 4 s on 4 vCPUs (Intel Xeon).", "checks of the proposed structures with the learned potential PET-MAD and D3(BJ) (131 atoms): 350 s on 8 vCPUs (AMD EPYC).", "r²SCAN+rVV10 search for saddles and their ends in the DFT code, with the learned potential PET-MAD choosing the steps (131 atoms): 705 s on 32 vCPUs (AMD EPYC).", "rev-vdW-DF2 single point, with a search for lower electronic states, 3 runs (109 to 131 atoms): 34 to 153 s each on 16 vCPUs (AMD EPYC, Intel Xeon).", "optB88-vdW single point, with a search for lower electronic states, 3 runs (109 to 131 atoms): 43 to 55 s each on 16 vCPUs (AMD EPYC).", "HSE06-D3(BJ) single point, with a search for lower electronic states, 2 runs (123 to 131 atoms): 193 to 634 s each on 16 vCPUs (AMD EPYC, Intel Xeon).", "ωB97M-V single point, with a search for lower electronic states, 2 runs (123 to 131 atoms): 699 to 1,867 s each on 16 vCPUs (AMD EPYC, Intel Xeon).", "rev-vdW-DF2 single point of a molecule in the DFT code, with a search for lower electronic states, 2 runs (8 to 22 atoms): 16 to 37 s each on 8 vCPUs (AMD EPYC).", "optB88-vdW single point of a molecule in the DFT code, with a search for lower electronic states, 2 runs (8 to 22 atoms): 16 to 39 s each on 8 vCPUs (AMD EPYC).", "HSE06-D3(BJ) single point of a molecule in the DFT code, with a search for lower electronic states (22 atoms): 24 s on 16 vCPUs (AMD EPYC).", "ωB97M-V single point of a molecule in the DFT code, with a search for lower electronic states (22 atoms): 132 s on 16 vCPUs (Intel Xeon).", "HSE06-D3(BJ) single point of a molecule in the DFT code, with a search for lower electronic states (8 atoms): 26 s on 8 vCPUs (AMD EPYC).", "ωB97M-V single point of a molecule in the DFT code, with a search for lower electronic states (8 atoms): 37 s on 8 vCPUs (AMD EPYC).", "HSE06-D3(BJ) single point, with a search for lower electronic states (109 atoms): 16 s on one H200.", "ωB97M-V single point, with a search for lower electronic states (109 atoms): 32 s on one H200.", "rev-vdW-DF2 single points on 4 structures in the DFT code, with a search for lower electronic states (131 atoms): 159 s on 16 vCPUs (AMD EPYC).", "optB88-vdW single points on 4 structures in the DFT code, with a search for lower electronic states (131 atoms): 387 s on 16 vCPUs (Intel Xeon).", "HSE06-D3(BJ) single points on 4 structures in the DFT code, with a search for lower electronic states (131 atoms): 901 s on 16 vCPUs (AMD EPYC).", "ωB97M-V single points on 4 structures in the DFT code, with a search for lower electronic states (131 atoms): 3,054 s on 16 vCPUs (AMD EPYC).", "r²SCAN+rVV10 force constants by finite differences in the DFT code, 9 runs (109 to 131 atoms): 140 to 1,746 s each on 16 vCPUs (AMD EPYC, Intel Xeon).", "r²SCAN+rVV10 force constants by finite differences in the DFT code, 2 runs (8 to 22 atoms): 343 to 3,558 s each on 8 vCPUs (Intel Xeon).", "single points of a molecule or a capped cluster in HSE06-D3(BJ), ωB97M-V, r²SCAN+rVV10, in a triple-zeta basis, in the DFT code, 7 runs (6 to 28 atoms): 4 to 61 s each on 8 vCPUs (AMD EPYC, Intel Xeon).", "CCSD(T) of a molecule or a capped cluster in a triple-zeta basis, with MP2 in a quadruple-zeta one, in the DFT code, 2 runs (6 to 8 atoms): 6 to 22 s each on 8 vCPUs (AMD EPYC, Intel Xeon).", "CCSD(T) of a molecule or a capped cluster in a triple-zeta basis, with MP2 in a quadruple-zeta one, in the DFT code, 5 runs (20 to 28 atoms): 139 to 270 s each on 16 vCPUs (AMD EPYC, Intel Xeon)."]}